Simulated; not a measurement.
{"formula": "Li2Fe(CO3)2", "space_group": "P2_1/c", "property": "effective masses", "method": {"name": "r²SCAN+U without spin–orbit coupling or phonons, as the bare bands' conductivity masses, averaged over each edge's carriers at 300 K", "program": "The DFT code and BoltzTraP2 26.3.1"}, "notes": ["A carrier's mass is the harmonic mean over directions.", "The distance to the next band is the least at one k-point, among the states within 0.1 eV of the edge.", "The moments are held in their order, which a real crystal may have lost at 300 K. Another order, even of nearly the same energy, can halve or double a heavy mass.", "Values are capped at 50 mₑ. A heavier mass is only rough, and the interpolation's noise can make it far too light.", "These masses can depend strongly on the U, and with the same U two codes differed by a quarter in one of our tests. Real carriers in such a crystal may hop as small polarons, which are left out.", "Coordinates of k are in the reciprocal axes of the conventional cell.", "The remaining notes are on the crystal's structure and ground state.", "In our tests on oxides, the gap in r²SCAN with a U missed measured ones by 0.5 eV on average, and was about as often too wide as too narrow.", "r²SCAN+U can choose the wrong magnetic order, or give one to a crystal that really has none."], "caution": "Some of these results are doubtful; see the notes after them.", "values": {"electron_mass_mₑ": "over 50", "electron_masses_by_direction_mₑ": {"at 6° from c": "over 50", "at 6° from the normal to the bc plane": "over 50", "along b": "over 50"}, "electron_density_of_states_mass_mₑ": 31, "effective_density_of_conduction_states_at_300_K_per_cm3": 4.3e+21, "conduction_bottom_at": "zone-boundary point k = (0.5, 0, 0)", "distance_to_the_next_conduction_band_of_its_spin_eV": 0.36, "hole_mass_mₑ": 21, "hole_masses_by_direction_mₑ": {"along a": 7.8, "along b": "over 50", "normal to the ab plane": "over 50"}, "hole_density_of_states_mass_mₑ": 16, "effective_density_of_valence_states_at_300_K_per_cm3": 1.6e+21, "valence_top_at": "zone-boundary point k = (0, 0.5, 0.5)", "distance_to_the_next_valence_band_of_its_spin_eV": 0.63}, "structure": {"cell": {"a": 5.179, "b": 7.484, "c": 7.904, "beta": 111.93}, "sites": [["Li", "4e", 0.435, 0.1415, 0.8473], ["Fe", "2a", 0, 0, 0], ["C", "4e", 0.1315, 0.713, 0.2856], ["O", "4e", 0.1143, 0.218, 0.2135], ["O", "4e", 0.2194, 0.6778, 0.6946], ["O", "4e", 0.2995, 0.592, 0.3845]], "relaxed_in": "r²SCAN+U (U = 2.5 eV on Fe)", "starting_structure": "a calculated one from the Alexandria database"}, "ground_state": {"method": "r²SCAN+U", "program": "dft", "energy_above_hull_meV_per_atom": 53, "magnetic_order": "antiferromagnetic"}, "notes_on_the_results": {"notes": ["Electrons, whose edge lies at the zone-boundary point k = (0.5, 0, 0): 150 mₑ at 6° from c, 310 at 6° from the normal to the bc plane and 450 along b, with a harmonic mean of 240. Their density-of-states mass, with all bands and valleys, is 31.0 mₑ. At the edge's own wavevector, the next band of its spin lies 0.48 eV higher. Among the states within 0.1 eV of the edge, that vertical distance falls to about 0.36 eV.", "Holes, whose edge lies at the zone-boundary point k = (0, 0.5, 0.5): 7.84 mₑ along a, 150 along b and 170 normal to the ab plane, with a harmonic mean of 21.4. Their density-of-states mass, with all bands and valleys, is 15.8 mₑ. At the edge's own wavevector, the next band of its spin lies 0.74 eV lower. Among the states within 0.1 eV of the edge, that vertical distance falls to about 0.63 eV."], "on_the_method": {"known_error": "We have no test on magnets or on bands as narrow as its electrons' and holes', whose masses depend strongly on the functional and the U, and whose real carriers often hop as small polarons."}}, "run_times": {"this_property": ["r²SCAN+U single point with band energies, 4 runs (22 atoms, 144 k-points, spin-polarised): from 44 s (bands at 40 k-points) to 76 s (bands at 98 k-points) on 16 vCPUs, summing to 4.0 min.", "BoltzTraP2, band interpolation and Boltzmann transport (22 atoms, 6 bands, 98 irreducible k-points): 4 s on 4 vCPUs (AMD EPYC).", "Together these used 65 vCPU-minutes."]}}